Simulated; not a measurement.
{"formula": "ScGaF6", "space_group": "Fm-3m", "property": "refractive index and optical absorption", "method": {"name": "r²SCAN by independent particles, moved to HSE06's gap, without excitons, local fields, phonons or spin–orbit coupling", "program": "dft", "known_error": "In our tests on 54 crystals with direct gaps over 1.2 eV, it missed the refractive index measured below the gap by 3% on average, while Abbe numbers were about a quarter too high, and absorption near the edge was often only half the measured."}, "notes": ["The onsets rest on HSE06's gap, which is too narrow in such halides, and leave out excitons, which lower a real edge and so take back part of that error. In our tests on five, that gap lay from 1.5 eV under the measured edge of absorption to 0.3 above it.", "The remaining notes are on the crystal's structure and ground state.", "The gap of a halide in r²SCAN is typically 25 to 35% too narrow, by our tests."], "caution": "The crystal's structure or ground state is in some doubt; see the notes after the results.", "values": {"refractive_index_at_long_wavelengths": 1.41, "electronic_permittivity": 1.99, "refractive_index_at_589_nm": 1.42, "abbe_number": 86, "onset_of_direct_absorption_at_1_per_μm_eV": 9.29, "onset_above_band_gap_eV": 0.01, "onset_of_direct_absorption_at_10_per_μm_eV": 9.43, "direct_absorption_at_589_nm_per_μm": 0, "efficiency_of_an_ideal_solar_cell_0.5_μm_thick_by_direct_absorption_percent": 0.0}, "structure": {"cell": {"a": 7.789}, "sites": [["Sc", "4a", 0, 0, 0], ["Ga", "4b", 0.5, 0.5, 0.5], ["F", "24e", 0.2582, 0, 0]], "relaxed_in": "r²SCAN", "starting_structure": "a calculated one from the Alexandria database"}, "ground_state": {"method": "r²SCAN", "program": "dft", "energy_above_hull_meV_per_atom": 6, "magnetic_order": "none"}, "notes_on_the_results": {"notes": ["Every transition is moved up by 1.77 eV, which makes the least direct gap 9.28 eV, as in HSE06. That is also its band gap.", "The transition across r²SCAN's least direct gap, at Γ, is forbidden or nearly so: its Kane energy 2|p|²/m is under 0.01 eV. The first transition at that point whose mean Kane energy is 1 eV or more lies 0.67 eV higher.", "Up to 16 eV, the mean ε₂, smoothed, has peaks of 3.0 at 10.0 eV, 2.1 at 10.7 eV, 2.4 at 12.8 eV and 1.1 at 14.6 eV.", "The remaining notes are on the crystal's structure and ground state.", "The crystal lies 6 meV per atom above another structure of this formula, one from our own calculations in space group R-3."]}, "run_times": {"this_property": ["HSE06 single point (8 atoms, 4×4×4 k-mesh): 8 s on 16 vCPUs (AMD EPYC).", "r²SCAN single point with independent-particle optics, 2 runs (8 atoms, 5×5×5 k-mesh): 11 s (1 k-point for the optics, 26 empty bands) and 17 s (36 empty bands) on 4 vCPUs (AMD EPYC).", "Together these used 4.0 vCPU-minutes."]}}